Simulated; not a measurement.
{"formula": "Zr3Te", "space_group": "I-4", "property": "core-level shift in X-ray photoemission", "of": {"line": "Te 3d", "reference": "NiTe₂, in space group 164"}, "method": {"name": "r²SCAN without spin–orbit coupling, with a core electron lifted to the Fermi level on one atom in a supercell of 48 atoms, and the valence electrons relaxed (ΔSCF). Our own script subtracts the reference crystal's result", "program": "VASP 6.6.1", "known_error": "In our tests on 43 lines of metals it missed the measured shifts by 0.3 eV on average, and Pd's and Pt's in intermetallics were about 0.6 too high."}, "notes": ["A positive shift is a higher binding energy than the reference's. The initial-state part is from the level's depth in the ground state, and the screening part is positive where the hole is screened less well than in the reference. Satellites, vibrations and surfaces are left out.", "The level's depth is from the crystal's own cell, and the screening part from two runs of the supercell with the same settings, with the hole and without. There the hole's atom is a species of its own, and the others may have softer PAW files.", "The reference was calculated at its measured structure."], "values": {"binding_energy_from_the_fermi_level_eV": 573.73, "binding_energy_shift_eV": 1.11, "initial_state_part_eV": 0.5, "screening_part_eV": 0.61, "counted_from": "the Fermi level", "reference_counted_from": "the Fermi level"}, "structure": {"cell": {"a": 11.392, "c": 5.664}, "sites": [["Zr", "8g", 0.0195, 0.1414, 0.2276], ["Zr", "8g", 0.0823, 0.6032, 0.0386], ["Zr", "8g", 0.1856, 0.7171, 0.4871], ["Te", "8g", 0.0329, 0.2113, 0.7264]], "relaxed_in": "r²SCAN", "starting_structure": "a calculated one from the Materials Project"}, "ground_state": {"method": "r²SCAN", "program": "our DFT code", "energy_above_hull_meV_per_atom": 0, "magnetic_order": "none"}, "run_times": {"this_property": ["VASP, r²SCAN ground state with its core levels, 2 runs: 87 s (3 atoms, 3,757 k-points) and 4.1 min (16 atoms, 320 k-points) on 16 vCPUs.", "VASP, r²SCAN ΔSCF core-level binding energy from a ground state and a core-hole run, 2 runs: 10 min (54 atoms, 25 k-points) and 15 min (48 atoms, 3×3×3 k-mesh) on 16 vCPUs (Intel Xeon).", "Together these used 8.3 vCPU-hours.", "Its runs, timed or not, include those on its reference."]}}